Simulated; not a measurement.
{"formula": "YPt2Al2", "space_group": "I4/mmm", "property": "Bader charges", "method": {"name": "r²SCAN, with Bader's analysis of the density", "program": "our DFT code", "known_error": "In our tests on over 100 crystals, our DFT code's and VASP's mean charges of an element differed by 0.01 e in the median, and by about 0.3 e at most, in perchlorates, where our DFT code's match a calculation with all the electrons."}, "notes": ["A Bader charge is not an oxidation state: in a salt it's usually smaller, and in an alloy it also counts how the atoms share the space.", "Our own script averages the atoms' charges, and gives any maximum of the density on a bond between two like atoms of a non-metal or metalloid to those atoms.", "Electrons between the atoms, as in an electride, count as an atom's unless the density has a maximum there.", "The values leave out spin–orbit coupling."], "structure": {"cell": {"a": 4.014, "c": 11.451}, "sites": [["Y", "2a", 0, 0, 0], ["Pt", "4e", 0, 0, 0.3817], ["Al", "4d", 0, 0.5, 0.25]], "relaxed_in": "r²SCAN", "starting_structure": "a calculated one from the Open Quantum Materials Database"}, "values": {"mean_charges_e": {"Y": 1.86, "Pt": -2.91, "Al": 1.98}, "mean_basin_volumes_Å3": {"Y": 15.3, "Pt": 32.1, "Al": 6.4}}, "ground_state": {"method": "r²SCAN", "program": "our DFT code", "energy_above_hull_meV_per_atom": 4, "magnetic_order": "none"}, "run_times": {"this_property": ["Our DFT code, r²SCAN single point with Bader charges (5 atoms, 864 k-points): 14 s on 4 vCPUs (AMD EPYC)."]}}